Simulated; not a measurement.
{"formula": "La6GeP2Te3", "space_group": "C2/m", "property": "electric field gradients and quadrupole couplings", "method": {"name": "r²SCAN+rVV10", "program": "dft", "known_error": "In our tests on 74 crystals, 83 quadrupole couplings of various elements lay typically 10% from the measured ones, and within 25% four times in five, though small ones can be far off."}, "notes": ["The gradients are for atoms at rest. Vzz is the tensor's principal value of largest size. A coupling is the size of eQVzz/h, for the isotope's tabulated quadrupole moment Q (Stone, IAEA, INDC(NDS)-0833, 2021). A site's number counts its element's sites in the structure's order.", "Spin–orbit coupling is left out, which can move the gradients at and beside Te. In our tests it moved some heavy elements' by next to nothing, and Bi's in Bi₂Se₃ by over half."], "caution": "Some of these results are doubtful; see the notes after them.", "structure": {"cell": {"a": 19.544, "b": 4.402, "c": 8.998, "beta": 105.1}, "sites": [["La", "4i", 0.1611, 0, 0.1015], ["La", "4i", 0.1737, 0, 0.5657], ["La", "4i", 0.4931, 0, 0.7634], ["Ge", "2a", 0, 0, 0], ["P", "4i", 0.3321, 0, 0.6646], ["Te", "2c", 0, 0, 0.5], ["Te", "4i", 0.3334, 0, 0.1677]], "relaxed_in": "r²SCAN+rVV10", "starting_structure": "a calculated one from the Alexandria database"}, "values": {"sites": {"La1": {"Vzz_1e21_V_per_m2": -2.8, "asymmetry": 0.04, "Vzz_axis": "along its bonds to Ge and Te", "isotope": "139La", "quadrupole_coupling_size_MHz": 14.0, "highest_NQR_line_MHz": 2.99}, "La2": {"Vzz_1e21_V_per_m2": 0.4, "asymmetry": 0.24, "Vzz_axis": "at 81° to its shortest bond (to P)", "isotope": "139La", "quadrupole_coupling_size_MHz": 1.99, "highest_NQR_line_MHz": 0.423}, "La3": {"Vzz_1e21_V_per_m2": 2.79, "asymmetry": 0.24, "Vzz_axis": "along its bonds to P and Te", "isotope": "139La", "quadrupole_coupling_size_MHz": 13.9, "highest_NQR_line_MHz": 2.96}, "Ge": {"Vzz_1e21_V_per_m2": 1.04, "asymmetry": 0.62, "isotope": "73Ge", "quadrupole_coupling_size_MHz": 4.93, "highest_NQR_line_MHz": 0.796}, "P": {"Vzz_1e21_V_per_m2": 0.42, "asymmetry": 0.59}, "Te1": {"Vzz_1e21_V_per_m2": 1.63, "asymmetry": 0.73}, "Te2": {"Vzz_1e21_V_per_m2": 0.93, "asymmetry": 0.55}}}, "ground_state": {"method": "r²SCAN+rVV10", "program": "dft", "energy_above_hull_meV_per_atom": 2, "magnetic_order": "none"}, "notes_on_the_results": {"notes": ["At La2, a coarser mesh of k-points changes the gradient by 22%.", "At Ge, P, Te1 and Te2, a coarser mesh of k-points may change the gradient by up to a quarter, or by 0.04 × 10²¹ V/m² where it is small."]}, "run_times": {"this_property": ["r²SCAN+rVV10 single point with electric field gradients, 2 runs (12 atoms): 26 s (288 k-points) and 31 s (525 k-points) on 16 vCPUs (AMD EPYC)."]}}